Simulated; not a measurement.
{"formula": "Y5Sc4Ir4", "space_group": "I4/m", "property": "plasma frequency and Fermi velocity", "method": {"name": "r²SCAN", "program": "The DFT code and BoltzTraP2 26.3.1", "known_error": "In our tests on 28 metals, its plasma frequencies missed the measured ones by 13% in the median and were mostly too high, most of all in the magnets Fe and FeSn, at 1.7 and 2.6 times the measured."}, "notes": ["BoltzTraP2 interpolated the bands from 810 irreducible k-points. The sums over the Fermi surface are at 300 K, without spin–orbit coupling. The plasma frequency is Drude's, unscreened. All electrons are taken to have one mean free path λ, which isn't calculated. Correlations that make electrons heavier are left out."], "values": {"plasma_frequency_eV": 1.98, "rms_fermi_velocity_1e5_m_per_s": 1.77, "resistivity_times_mean_free_path_1e-16_ohm_m2": 24.5, "lowest_plasma_frequency_eV": 1.82, "highest_plasma_frequency_eV": 2.27, "resistivity_times_mean_free_path_along_best_axis_1e-16_ohm_m2": 20.0, "resistivity_times_mean_free_path_along_worst_axis_1e-16_ohm_m2": 27.6}, "structure": {"cell": {"a": 11.862, "c": 4.196}, "sites": [["Y", "2a", 0, 0, 0], ["Y", "8h", 0.3093, 0.3701, 0], ["Sc", "8h", 0.1086, 0.5945, 0], ["Ir", "8h", 0.0724, 0.2557, 0]], "relaxed_in": "r²SCAN", "starting_structure": "a calculated one from the Alexandria database"}, "ground_state": {"method": "r²SCAN", "program": "dft", "energy_above_hull_meV_per_atom": 70, "magnetic_order": "none"}, "notes_on_the_results": {"notes": ["The plasma frequency is 1.82 eV in the ab plane and 2.27 along c, with a root mean square of 1.98. On their own k-mesh, these sums have 1.09 states per eV and atom at the Fermi level.", "The resistivity times λ is 27.6 × 10⁻¹⁶ Ω m² in the ab plane and 20.0 along c, with a harmonic mean of 24.5."]}, "run_times": {"this_property": ["r²SCAN single point with band energies, 7 runs (13 atoms, 160 k-points): from 7 s (bands at 53 k-points) to 39 s (bands at 320 k-points) on 16 vCPUs, summing to 2.8 min.", "BoltzTraP2, band interpolation and Boltzmann transport, 4 runs (13 atoms, 9 bands): from 3 s (53 irreducible k-points) to 7 s (810 irreducible k-points) on 4 vCPUs (Intel Xeon), summing to 16 s.", "Together these used 46 vCPU-minutes."]}}